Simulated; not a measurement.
{"film": "amorphous MgSiO₃", "guest": "Bi", "charge": "+1", "method": "Plane-wave PAW DFT in our DFT code, at Γ, in fixed periodic cells with one added atom of the guest. Many starts were proposed by a learned potential, and r²SCAN found every structure here, with a cutoff of 330 eV, coarse grids and a held total spin. Energies are single points at those structures, with a free spin and the program's search for lower electronic states, in r²SCAN, r²SCAN+rVV10 and PBEsol at 570 eV, and in HSE06 and DD-PBE0 at 510 eV. (The cutoffs are smooth, and the program's warnings quote their upper ends, 10% higher.) Another method may prefer another site, spin or path than r²SCAN's. DD-PBE0 is PBE0 with 1/ε∞ of exact exchange, here 0.4. A full shell with a wide gap was tested for a magnetic state only in r²SCAN. There is no spin–orbit coupling, and no thermal or zero-point term. A cell's highest filled and lowest empty Kohn–Sham levels are given where they lie at the guest, shifted for its images, which can put them outside the gap.", "cells": "The film is modelled by 5 periodic cells, with no surface, which were chosen from 8 for a low energy and a wide gap. They were quenched from the melt, with springs to keep hot anions from pairing: 5 by the learned potential NEP89, under 1 GPa, at a median of about 9 K/ps. The learned potential PET-MAD-S 1.6 then annealed each briefly and kept whichever of 210 or more local disturbances lowered it, and r²SCAN+rVV10 relaxed it to zero stress. This record uses 2 of them.", "check_against_measurements": "This film and charge haven't been checked. In the method's main check, which it missed, singly charged ions' barriers in SiO₂ and As₂Se₃ were about a quarter too low. Six looser comparisons were from 56% too low to 31% too high, and four disputed or doubtful measurements were missed by factors of 2 to 9.", "known_errors": "Cells' barriers scatter by a median 21% of their mean. A missed chain leaves a barrier too high, and a missed site too low. Searched twice as hard from another seed, 11 barriers under 2.8 eV moved by a mean of 7% (37% at worst). Higher ones are usually too high: 11 moved by a mean of 12% (39% at worst), mostly downwards. The RPA, at r²SCAN's structures, differed from 113 full shells' barriers by a mean of 4%, and VASP's r²SCAN from 14 barriers by 1%. In cells four times as large, 9 barriers at charge +1 moved by a mean of 1.4%, and 3 other saddles weren't found again. Real films have rarer and deeper traps, and other defects, than a few small cells do.", "film_alone": {"atoms_in_a_cell": {"Mg": 22, "O": 66, "Si": 22}, "density_g_per_cm3": 2.81, "r²SCAN_permittivity_at_Γ_as_a_median_of_three_cells": {"static": 7.14, "optical": 2.53}, "gap_at_Γ_eV": {"r²SCAN": 4.49, "r²SCAN+rVV10": 4.39, "PBEsol": 3.8, "HSE06": 5.57, "DD-PBE0": 7.84}}, "definitions": "A cell's barrier is the highest top on the lowest chain of hops found that takes the guest from its lowest site to a site at least 10 Å away, and counts from the lowest site. The search, in r²SCAN, pulled the guest from the low sites in many directions, ran elastic bands between some of them, converged the saddles that mattered, and relaxed to both sides of each. The other methods were run only at the first site and r²SCAN's one or two highest tops, so they can miss their own highest. It's that atom's own barrier, with no field and no other defect. The charge is the whole cell's, and the barrier has no correction for its images. The film's strain energy is that of its atoms as they stand, with the guest taken away, over the untouched film. Its lasting change compares the last site with the first, each emptied and relaxed. Two of the film's atoms count as bonded up to 0.33 Å over their covalent radii's sum, unless both are Si, Ge, B or P and they share two or more N, O or C neighbours. A bond is listed as broken or made only if their distance also changes by over 0.5 Å, and a metal's contacts with metals, Si or Ge aren't listed.", "this_charge's_mean_energy_over_the_stablest_at_mid-gap_eV": {"r²SCAN": 0.11, "HSE06": 0.48}, "methods_spread_percent_of_r²SCAN's": 7, "methods_agree_on_the_cells'_order": true, "by_cell": {"cell 1": {"search": "4 paths that a learned potential proposed, 258 pulls and 9 bands met 89 sites and 24 converged saddles, in 9,069 force calls, of which the last 5,036 gained little or nothing.", "r²SCAN": {"lowest_site": {"film's_bonds_changed": {"broken": {"Mg–O": 5}, "made": {"Mg–O": 3}}, "neighbours_Å": "O 2.29, O 2.35, O 2.48, Mg 3.33", "guest's_Bader_charge_e": 0.69, "cell's_moment_μB": 0, "highest_filled_level": {"over_the_film's_valence_edge_eV": 1.68, "share_on_the_guest": 0.54}, "lowest_empty_level": {"over_the_film's_valence_edge_eV": 3.27, "share_on_the_guest": 0.53}, "film's_strain_energy_eV": 1.49, "atoms_within_3.6_Å_of_the_guest_xyz": "O -1.77 -0.20 -1.44; O 1.15 -1.86 0.87; O 2.10 1.11 0.71; Mg 2.93 0.24 -0.81; Mg 0.48 -1.81 2.66; Mg 0.56 -0.05 -3.28; O -1.53 -1.97 2.24; Si -2.40 1.19 -2.06; O 0.44 3.10 1.34; O -2.01 2.50 -1.20; O 1.29 -0.06 3.18; O -1.04 -3.10 -1.17; Mg -2.56 -0.36 2.37; Si 1.99 2.62 1.34; Si 2.23 -2.79 0.12"}, "highest_top": {"distance_from_the_lowest_site_Å": 10.5, "film's_bonds_changed_since_then": {"broken": {"Mg–O": 6}, "made": {"Mg–O": 6}}, "neighbours_Å": "O 2.29, O 2.32, O 2.53", "guest's_Bader_charge_e": 0.67, "cell's_moment_μB": 0, "highest_filled_level": {"over_the_film's_valence_edge_eV": 2.59, "share_on_the_guest": 0.6}, "film's_strain_energy_eV": 3.11, "atoms_within_3.6_Å_of_the_guest_xyz": "O 1.07 1.57 1.27; O -1.43 1.74 0.54; O 2.34 -0.76 0.58; O 1.05 -2.11 -1.41; O -1.79 -2.09 -0.39; Si -0.17 2.65 1.07; Si 1.98 -2.18 -0.11; Mg -0.85 -2.21 -2.05; Mg 1.90 0.29 2.52; Si -3.11 -1.38 0.18; O -3.38 0.07 -0.50; O -0.31 -0.82 -3.31; Mg 3.33 0.87 0.06; O 1.13 -3.10 0.97; O -2.86 -0.88 1.73; Mg -2.60 2.08 -1.25; O -1.97 1.22 -2.75"}, "hops": [{"top_eV": 2.56, "top_is": "the highest point of a pull or a band, as no saddle converged", "neighbours_at_the_top_Å": "O 2.19, O 2.71, O 2.72, Mg 2.83", "next_site_eV": 1.75, "neighbours_there_Å": "O 2.18, O 2.62, O 2.72, Mg 2.92", "guest_moves_Å": 2.8, "film's_largest_move_Å": 1.5, "lesser_sites_passed": 1}, {"top_eV": 3.3, "neighbours_at_the_top_Å": "O 2.44, O 2.44, O 2.69, Mg 2.86", "next_site_eV": 1.51, "neighbours_there_Å": "O 2.28, O 2.50, O 2.51, O 2.60, O 2.69, Mg 3.15", "guest_moves_Å": 2.9, "film's_largest_move_Å": 1.6, "lesser_sites_passed": 1}, {"top_eV": 2.12, "neighbours_at_the_top_Å": "O 2.25, O 2.53, O 2.54, O 2.65", "next_site_eV": 1.72, "neighbours_there_Å": "O 2.29, O 2.30, O 2.59", "guest_moves_Å": 2.0, "film's_largest_move_Å": 0.7, "lesser_sites_passed": 1}, {"top_eV": 2.02, "neighbours_at_the_top_Å": "O 2.24, O 2.59, O 2.66", "next_site_eV": 1.8, "neighbours_there_Å": "O 2.20, O 2.40, O 2.72", "guest_moves_Å": 1.1, "film's_largest_move_Å": 0.7, "lesser_sites_passed": 1}, {"top_eV": 2.36, "top_is": "the highest point of a pull or a band, as no saddle converged", "neighbours_at_the_top_Å": "O 2.33, O 2.61, O 2.67", "next_site_eV": 1.8, "neighbours_there_Å": "O 2.35, O 2.36, O 2.74, O 2.74", "guest_moves_Å": 1.6, "film's_largest_move_Å": 0.6}, {"top_eV": 3.48, "neighbours_at_the_top_Å": "O 2.29, O 2.32, O 2.53", "next_site_eV": 2.99, "neighbours_there_Å": "O 2.35, O 2.43, O 2.54, Mg 2.93", "guest_moves_Å": 3.3, "film's_largest_move_Å": 1.7}], "film's_bonds_changed_at_the_end": {"broken": {"Mg–O": 6}, "made": {"Mg–O": 6}}, "lasting_change_in_the_film_eV": -0.15}}, "cell 2": {"search": "10 paths that a learned potential proposed, 192 pulls and 6 bands met 66 sites and 22 converged saddles, in 11,305 force calls, of which the last 4,845 gained little or nothing.", "r²SCAN": {"lowest_site": {"film's_bonds_changed": {"broken": {"Mg–O": 9}, "made": {"Mg–O": 10}}, "neighbours_Å": "O 2.17, Mg 3.23", "guest's_Bader_charge_e": 0.74, "cell's_moment_μB": 2.0, "guest's_Hirshfeld_moment_μB": 1.35, "highest_filled_level": {"over_the_film's_valence_edge_eV": 1.41, "share_on_the_guest": 0.64}, "lowest_empty_level": {"over_the_film's_valence_edge_eV": 3.01, "share_on_the_guest": 0.55}, "film's_strain_energy_eV": 0.31, "atoms_within_3.6_Å_of_the_guest_xyz": "O -0.08 -0.28 2.15; O -0.88 1.72 -2.11; O -1.01 -2.21 -1.80; Si -1.10 -1.51 2.48; O 2.71 1.63 -0.55; Mg -2.04 -2.50 -0.05; O 0.57 3.17 -0.37; O -0.59 -2.82 1.59; O 2.84 -1.70 -0.20; O -2.52 -1.31 1.72; Mg -0.13 1.68 2.86; O 1.84 -1.35 -2.50; Si 1.98 2.72 0.42; O 1.66 2.27 1.93; Si -0.80 3.15 -1.30"}, "highest_top": {"distance_from_the_lowest_site_Å": 5.9, "film's_bonds_changed_since_then": {"broken": {"Mg–O": 11}, "made": {"Mg–O": 11}}, "neighbours_Å": "O 2.36, O 2.59, Mg 2.60, O 2.64, Mg 2.82", "guest's_Bader_charge_e": 0.68, "cell's_moment_μB": 2.0, "guest's_Hirshfeld_moment_μB": 1.16, "highest_filled_level": {"over_the_film's_valence_edge_eV": 1.95, "share_on_the_guest": 0.45}, "lowest_empty_level": {"over_the_film's_valence_edge_eV": 3.2, "share_on_the_guest": 0.52}, "film's_strain_energy_eV": 2.48, "atoms_within_3.6_Å_of_the_guest_xyz": "O 1.56 -1.68 0.54; O -2.38 0.45 0.91; Mg -2.12 -1.51 -0.13; O 1.83 1.87 0.29; Mg 2.74 0.04 0.70; O -0.61 2.61 -1.00; O 2.51 -0.35 -1.34; Si 1.03 2.59 -0.90; O -2.60 0.11 -1.86; O 0.83 1.30 2.83; O -1.69 -2.39 1.58; Mg -2.75 1.84 -0.64; O 1.55 2.00 -2.35; Mg 2.23 -2.31 -1.47; Si 1.30 -2.89 1.58"}, "hops": [{"top_eV": 3.39, "neighbours_at_the_top_Å": "O 2.20, O 2.53, O 2.60, Mg 2.94", "next_site_eV": 2.7, "neighbours_there_Å": "O 2.30, O 2.35, O 2.37, Mg 3.17", "guest_moves_Å": 4.3, "film's_largest_move_Å": 2.2, "lesser_sites_passed": 3}, {"neighbours_at_the_top_Å": "O 2.36, O 2.59, Mg 2.60, O 2.64, Mg 2.82", "next_site_eV": 2.33, "neighbours_there_Å": "O 2.44, O 2.50, Mg 2.82, Si 3.04", "guest_moves_Å": 3.3, "film's_largest_move_Å": 1.3}, {"top_eV": 2.55, "neighbours_at_the_top_Å": "O 2.35, O 2.58, O 2.71, Mg 2.80, Si 2.98", "next_site_eV": 2.38, "neighbours_there_Å": "O 2.33, O 2.64, O 2.69, Mg 2.80, Si 2.99", "guest_moves_Å": 0.3, "film's_largest_move_Å": 0.9, "lesser_sites_passed": 1}, {"top_eV": 3.23, "top_is": "the highest point of a pull or a band, as no saddle converged", "neighbours_at_the_top_Å": "O 2.36, O 2.41, O 2.59, O 2.69, Si 2.77", "next_site_eV": 0.33, "neighbours_there_Å": "O 2.17, Mg 3.18", "guest_moves_Å": 4.6, "film's_largest_move_Å": 0.4}], "film's_bonds_changed_at_the_end": {"broken": {"Mg–O": 1}, "made": {"Mg–O": 1}}, "lasting_change_in_the_film_eV": 0.36}}}, "run_times": ["further relaxations at one charge, in r²SCAN at the searches' cutoff, in our DFT code, 2 runs (111 atoms): 75 to 127 s each on one H100.", "a stretch of the search for hops, in r²SCAN at the searches' cutoff, in our DFT code, 4 runs (111 atoms): 338 to 810 s each on one H100.", "searches for saddles and their ends with a learned potential, and not DFT, 4 runs (111 atoms): 394 to 483 s each on one shared H100.", "saddles from proposed paths, in r²SCAN at the searches' cutoff, in our DFT code, 2 runs (111 atoms): 111 to 555 s each on one H100.", "single points in r²SCAN, with the search for lower states, in our DFT code, 8 runs (110 to 111 atoms): 106 to 1,326 s each on 8 vCPUs (AMD EPYC 9755).", "single points in r²SCAN, then r²SCAN+rVV10, then PBEsol, with the search for lower states, in our DFT code, 5 runs (111 atoms): 226 to 1,117 s each on 8 vCPUs (AMD EPYC 9755).", "single points in HSE06, then DD-PBE0, with the search for lower states, in our DFT code, 5 runs (111 atoms): 29 to 64 s each on one H100.", "relaxations of the film with the guest taken out, in r²SCAN at the searches' cutoff, in our DFT code, 2 runs (110 atoms): 243 to 355 s each on 4 vCPUs (AMD EPYC 9755)."]}